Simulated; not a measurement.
{"formula": "Hf3InCN", "space_group": "P-3m1", "property": "relaxed structure and formation energy", "method": {"name": "r²SCAN", "program": "dft", "known_error": "On alloys and other crystals with few anions or none in our tests, it missed measured formation enthalpies by 0.05 eV per atom and volumes by 1.5% on average. Its competing phases and elements may have used any of our builds. Put on one zero, their energies agreed within 0.13 meV per atom in nine of ten, but about one magnetic run in fifty ended in another state."}, "notes": ["A learned potential took the relaxation's first steps, and DFT finished it. No distortion of lower symmetry was looked for, except any that an order of spins or orbitals brings, so the crystal may be unstable against one.", "The values with spin–orbit coupling rest on a further run, with no atom moved. All the others leave it out.", "The hull is built from a list of measured and predicted phases of these elements, in the same method. Most of those were relaxed by a learned potential and then loosely by DFT, which in a few left the potential's cell as it was.", "In our tests the cohesive energies of 22 transition metals missed by 0.4 eV per atom on average, and a compound carries its elements' errors in proportion.", "The states at the Fermi level are averaged over about 0.1 eV.", "A label such as Hf1 counts that element's sites, in the structure's order.", "Our list of phases has no other structure of this formula, so none was compared."], "values": {"formation_energy_eV_per_atom": -1.142, "energy_above_hull_meV_per_atom": 44, "cohesive_energy_eV_per_atom": 6.79, "band_gap_eV": 0.0, "states_at_fermi_level_per_eV_per_atom": 0.3, "unenhanced_sommerfeld_coefficient_mJ_per_K2_per_mol_of_atoms": 0.71, "density_g_per_cm3": 12.12, "volume_Å3_per_atom": 15.44, "magnetic_order": "none", "formation_energy_with_spin_orbit_eV_per_atom": -1.143, "band_gap_with_spin_orbit_eV": 0.0, "states_at_fermi_level_with_spin_orbit_per_eV_per_atom": 0.32, "dimensions_of_bonding": 3, "is_polar": false, "nearest_neighbours_Å": {"Hf–C": 2.22, "Hf–N": 2.26, "Hf–In": 3.07}, "neighbours": {"Hf1": "6 N at 2.28 Å and 12 Hf (6 at 3.14 and 6 at 3.28 Å) [HfN₆ octahedron]", "Hf2": "6 C at 2.35 Å and 12 Hf (6 at 3.17 and 6 at 3.28 Å) [HfC₆ octahedron]", "Hf3": "3 N at 2.26 Å, 3 In at 3.07 Å and 9 Hf (3 at 3.14 and 6 at 3.28 Å)", "Hf4": "3 C at 2.22 Å, 3 In at 3.12 Å and 9 Hf (3 at 3.17 and 6 at 3.28 Å)", "In": "6 Hf (3 at 3.07 and 3 at 3.12 Å) and 6 In at 3.28 Å [anticuboctahedron]", "C": "6 Hf (3 at 2.22 and 3 at 2.35 Å) [CHf₆ octahedron, angles 88 to 95°]", "N": "6 Hf (3 at 2.26 and 3 at 2.28 Å) [NHf₆ octahedron]"}, "lowest_mixture_of_other_formulas": [{"formula": "Hf2InC", "space_group": "P6_3/mmc", "share_of_atoms": 0.667, "formation_energy_eV_per_atom": -0.819, "structure_is_from": "the Materials Project"}, {"formula": "HfN", "space_group": "P6_3/mmc", "share_of_atoms": 0.333, "formation_energy_eV_per_atom": -1.918, "structure_is_from": "OQMD"}], "energy_above_that_mixture_meV_per_atom": 44}, "structure": {"cell": {"a": 3.276, "c": 19.932}, "sites": [["Hf", "1a", 0, 0, 0], ["Hf", "1b", 0, 0, 0.5], ["Hf", "2d", "1/3", "2/3", 0.126], ["Hf", "2d", "1/3", "2/3", 0.3724], ["In", "2c", 0, 0, 0.2476], ["C", "2d", "1/3", "2/3", 0.5697], ["N", "2d", "1/3", "2/3", 0.9361]], "relaxed_in": "r²SCAN", "before_relaxation": {"source": "a calculated one from the Open Quantum Materials Database", "space_group": "P-3m1", "cell": {"a": 3.282, "c": 19.969}, "sites": [["Hf", "1a", 0, 0, 0], ["Hf", "1b", 0, 0, 0.5], ["Hf", "2d", "1/3", "2/3", 0.1259], ["Hf", "2d", "1/3", "2/3", 0.3724], ["In", "2c", 0, 0, 0.2476], ["C", "2d", "1/3", "2/3", 0.5696], ["N", "2d", "1/3", "2/3", 0.9355]]}}, "notes_on_the_results": {"notes": ["Through its 0 to 6 C and 0 to 6 N, each Hf shares edges with 3 to 12 Hf, and corners with 6 to 9 Hf (Hf–N/C–Hf 93 to 179°). That count leaves out In.", "The formation energy is relative to hcp Hf, tetragonal In, graphite and N₂ molecules.", "The HfN in the mixture lies 39 meV per atom below a measured form, which is in space group Fm-3m (COD 1539063).", "No lower state came from starting with parallel or opposed spins.", "Its electrons could fill whole bands, but these overlap the next by at least 1.35 eV."]}, "run_times": {"relaxation_and_ground_state": ["The learned potential PET-MAD, first guess at the structure, which DFT may not use (12 atoms): 22 s on 4 vCPUs (AMD EPYC).", "r²SCAN single point, 10 runs (12 atoms): from 16 s (225 k-points, light settings) to 48 s (225 k-points, spin-polarised, light settings) on 4 vCPUs (Intel Xeon), summing to 4.5 min.", "r²SCAN single point, 3 runs (24 atoms, spin-polarised, light settings): from 10 s (121 k-points) to 49 s (144 k-points) on 16 vCPUs, summing to 85 s.", "r²SCAN relaxation (12 atoms, 288 k-points, 5 steps): 13 s on 16 vCPUs (Intel Xeon).", "r²SCAN single point with band energies (12 atoms, 288 k-points, bands at 172 k-points): 9 s on 16 vCPUs (AMD EPYC).", "r²SCAN single point with density of states (12 atoms, 144 k-points, 1,152-point k-mesh for the density of states): 8 s on 16 vCPUs (AMD EPYC).", "r²SCAN+SOC single point with density of states (12 atoms, 144 k-points, 1,152-point k-mesh for the density of states): 53 s on 16 vCPUs (Intel Xeon).", "Together these used 64 vCPU-minutes."]}}